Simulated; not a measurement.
{"formula": "C7H11NO8Sr", "space_group": "P-1", "property": "Bader charges", "method": {"name": "r²SCAN+rVV10, with Bader's analysis of the density", "program": "our DFT code", "known_error": "In our tests on over 100 crystals, our DFT code's and VASP's mean charges of an element differed by 0.01 e in the median, and by about 0.3 e at most, in perchlorates, where our DFT code's match a calculation with all the electrons."}, "notes": ["Sites are numbered by element in the order of the structure's list, and are given only where an element's atoms differ by 0.05 e or more.", "A Bader charge is not an oxidation state: in a salt it's usually smaller, and in an alloy it also counts how the atoms share the space.", "Our own script averages the atoms' charges, and gives any maximum of the density on a bond between two like atoms of a non-metal or metalloid to those atoms.", "The remaining notes are on the crystal's structure and ground state.", "The gap in r²SCAN+rVV10 is typically 20 to 30% too narrow, by our tests."], "structure": {"cell": {"a": 6.901, "b": 8.373, "c": 10.628, "alpha": 62.53, "beta": 73.43, "gamma": 71.05}, "sites": [["Sr", "2i", 0.2191, 0.4172, 0.0994], ["C", "2i", 0.2285, 0.088, 0.6883], ["C", "2i", 0.272, 0.6462, 0.5312], ["C", "2i", 0.3229, 0.5982, 0.7718], ["C", "2i", 0.376, 0.6735, 0.6117], ["C", "2i", 0.406, 0.1803, 0.6077], ["C", "2i", 0.4822, 0.7842, 0.3215], ["C", "2i", 0.4624, 0.2368, 0.4599], ["O", "2i", 0.0343, 0.2227, 0.042], ["O", "2i", 0.1344, 0.0562, 0.6207], ["O", "2i", 0.1504, 0.1391, 0.3336], ["O", "2i", 0.1724, 0.646, 0.2121], ["O", "2i", 0.1763, 0.5155, 0.8311], ["O", "2i", 0.1806, 0.0497, 0.8227], ["O", "2i", 0.43, 0.6154, 0.8414], ["O", "2i", 0.4855, 0.8084, 0.9957], ["N", "2i", 0.3249, 0.6996, 0.3893], ["H", "2i", 0.0381, 0.8796, 0.9023], ["H", "2i", 0.059, 0.0714, 0.3328], ["H", "2i", 0.0523, 0.7488, 0.1877], ["H", "2i", 0.1409, 0.1836, 0.9734], ["H", "2i", 0.1467, 0.1069, 0.4351], ["H", "2i", 0.1446, 0.5767, 0.5835], ["H", "2i", 0.2217, 0.6582, 0.2876], ["H", "2i", 0.3845, 0.7433, 0.072], ["H", "2i", 0.3979, 0.9042, 0.9256], ["H", "2i", 0.3817, 0.2122, 0.3994], ["H", "2i", 0.5205, 0.8237, 0.2062]], "relaxed_in": "r²SCAN+rVV10", "starting_structure": "a measured one from the Crystallography Open Database"}, "values": {"mean_charges_e": {"Sr": 1.71, "C": 0.65, "O": -1.28, "N": -1.33, "H": 0.48}, "charges_of_unlike_sites_e": {"C1": 1.73, "C2": 0.57, "C3": 1.74, "C4": 0.01, "C5": -0.01, "C6": 0.56, "C7": -0.02, "O1": -1.25, "O2": -1.27, "O3": -1.29, "O4": -1.28, "O5": -1.3, "O6": -1.29, "O7": -1.3, "O8": -1.25, "H1": 0.63, "H2": 0.63, "H3": 0.61, "H4": 0.6, "H5": 0.63, "H6": 0.1, "H7": 0.63, "H8": 0.61, "H9": 0.62, "H10": 0.1, "H11": 0.11}, "mean_basin_volumes_Å3": {"Sr": 16.5, "C": 8.1, "O": 16.6, "N": 13.8, "H": 2.9}}, "ground_state": {"method": "r²SCAN+rVV10", "program": "our DFT code", "energy_above_hull_meV_per_atom": 113, "magnetic_order": "none"}, "notes_on_the_results": {"notes": ["The remaining notes are on the crystal's structure and ground state.", "Its volume ends 5% smaller than in the measured structure from which it began. The calculation leaves out thermal and zero-point expansion."]}, "run_times": {"this_property": ["Our DFT code, r²SCAN+rVV10 single point with Bader charges (56 atoms, 90 k-points): 43 s on 16 vCPUs (AMD EPYC)."]}}